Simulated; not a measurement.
{"step": "Ni(Me-amd)* → Ni(CH3NC(CH3)NCH2)* + H*", "abbreviations": {"Me-amd": "N,N'-dimethylacetamidinate, C4H9N2"}, "face": "Ni₂Al₃(10-11)", "about": "Part of a network of reactions for the thermal atomic layer deposition of Ni2Al3 on itself. The slab was cut from the crystal at rev-vdW-DF2's lattice (a = 4.023, c = 4.895 Å), and is 8.5 Å thick, with its lowest 56% of atoms held and Al outermost. In rev-vdW-DF2 it had the lowest surface energy of 27 endings of 9 low-index faces that aren't polar, each in its smallest cell, at chemical potentials midway between those of the film's equilibria with its two neighbouring solids. In rev-vdW-DF2's tests of this slab with Cl, CO and an adatom, a finer k-mesh than the energies' moved an energy of adsorption by up to 0.01 eV (0.9%), a wider cell (where the site was the same) by 0.01 eV (0.9%), and more held layers by 0.04 eV (2.9%), where the percentages are of those energies' mean size.", "method": "Plane-wave PAW DFT in our DFT code. rev-vdW-DF2 made the structures and vibrations, from starts that learned potentials proposed, and r²SCAN+rVV10, optB88-vdW and RPBE are single points on those structures. optB88-vdW is close kin to rev-vdW-DF2, so their agreement shows little, and RPBE has no dispersion, so it binds large fragments too weakly. A star marks what is adsorbed. Each fragment is alone in its cell on a clean face, where a film that grows is crowded and rough. Energies are electronic, with no zero-point energy unless they say so. The slab is Al60Ni30, with its lowest 50 atoms held, in a cell of 1.21 nm² by 27.5 Å, with a dipole correction. Its k-mesh is 2×2 shifted for structures and 3×3 for energies, which are extrapolated from a Gaussian smearing of 0.2 eV. Each energy had a search for lower electronic states. rev-vdW-DF2's also tested for a magnet, and the other methods have spin only where it found one. Wavenumbers are with the slab held still, so by the reduced mass the stretch of a bond to one of its atoms is too low, by up to about half where that atom is much the lighter. Reactants and products are each at their lowest found, and apart, from runs that aren't among those timed here. Atoms count as bonded within 1.22 times the sum of their covalent radii plus 0.1 Å, and hollows of different stacking aren't told apart.", "search": "The learned potential PET-MAD began 18 scans and 40 guesses with the bonds half made, and refined the lowest, which it also tried at 24 other places. Another learned potential climbed from 32 copies of the lowest tops. DFT tried 1 of the lowest paths, and a lower one may exist. Moves between sites and conformers are taken to be faster than the step. One calculator jumped between all these structures, which is the likely cause of any warning on its trajectory's energy.", "known_errors": ["Against 15 barriers of small molecules on Ru, Rh, Ir and NiAl, derived from measurements (three are those of functionals that match molecular beams, one of them RPBE), the mean absolute error was 0.41 eV (46% of the mean size) in rev-vdW-DF2, 0.50 (55%) in r²SCAN+rVV10, 0.35 (39%) in optB88-vdW and 0.16 (18%) in RPBE. On average rev-vdW-DF2 put the 7 from the gas 0.56 eV (77%) too low, the 5 splittings on the surface 0.29 eV (31%) too low and the 3 recombinations 0.28 eV (22%) too high. In rev-vdW-DF2, 29 differences between them of over 0.2 eV (0.87 on average) were 58% off, and 86% had the right sign. So rev-vdW-DF2 missed our pass mark (0.2 eV and 25%, with differences under 50% off and 85% right in sign). RPBE met it. Trends between faces are barely tested. No measured case had a halogen, a precursor or a large ligand, or was on Mo or a silicide.", "In all 26 whole reactions that were checked against tabulated enthalpies (of metal halides, carbonyls and RuO₄), all four methods put the way from the gaseous precursor to the film too far uphill, by a mean 1.6 to 1.9 eV a molecule (47% to 57% of the mean size). Their spread doesn't show this error, and how it's shared among the steps is unknown.", "A random 162 steps were searched again on PET-MAD alone, about three times as hard and from another seed. In rev-vdW-DF2 its top was over 0.1 eV lower (about 14% of a typical barrier) in 24, and that much higher in 11. Only 10 of the lower ones were converged saddles that lead to the products, and those were at most 0.5 eV lower.", "As a test of the program alone, VASP made r²SCAN+rVV10 single points on the same structures for 1099 steps of smaller fragments without spin. Its barriers differed from our DFT code's by a mean 0.004 eV (0.6% of their mean size), and by at most 0.03."], "outcome": "The top is a saddle that was converged on DFT's forces, with a negative curvature along its mode. DFT relaxations from its two sides gave the structures before and after it. Those could stop at 0.05 eV/Å, so either may be a shelf and no true minimum.", "top_above_the_reactants_eV": {"rev-vdW-DF2": 0.66, "r²SCAN+rVV10": 0.59, "optB88-vdW": 0.74, "RPBE": 0.74, "range": "0.15 eV, 22% of their mean size (0.15 eV without RPBE)"}, "reaction_energy_eV": {"rev-vdW-DF2": -0.23, "r²SCAN+rVV10": -0.22, "optB88-vdW": -0.29, "RPBE": -0.11, "range": "0.18 eV, 85% of their mean size (0.07 eV without RPBE)", "signs": "agree"}, "rates": {"about": "By transition-state theory, at kT/h over the highest in free energy of the top and the two sides, with no tunnelling, diffusion or count of equivalent paths. Where two fragments meet, a constant is per site, and is to be multiplied by both coverages. The adsorbate's atoms vibrate harmonically on a rigid slab, with imaginary modes and those under 50 cm⁻¹ raised to that, which understates the entropy of what is loosely bound.", "°C": [200, 300, 400], "forward": {"rev-vdW-DF2_zero_point_change_to_the_top_eV": -0.15, "rev-vdW-DF2_prefactor_over_the_top_at_300_°C_per_s": "4.0e+12", "log10_rate_constant_per_s": {"rev-vdW-DF2": [7.1, 8.1, 8.8], "r²SCAN+rVV10": [7.9, 8.8, 9.4], "optB88-vdW": [6.3, 7.4, 8.3], "RPBE": [6.3, 7.4, 8.3], "range": [1.6, 1.4, 1.1], "range_without_RPBE": [1.6, 1.4, 1.1]}}, "backward": {"rev-vdW-DF2_zero_point_change_to_the_top_eV": 0.01, "rev-vdW-DF2_prefactor_over_the_top_at_300_°C_per_s": "9.7e+12", "log10_rate_constant_per_s": {"rev-vdW-DF2": [3.4, 5.1, 6.3], "r²SCAN+rVV10": [4.2, 5.8, 6.9], "optB88-vdW": [2.0, 3.9, 5.3], "RPBE": [3.9, 5.5, 6.6], "range": [2.2, 1.9, 1.6], "range_without_RPBE": [2.2, 1.9, 1.6]}}}, "in_rev-vdW-DF2": {"apart": {"Ni(Me-amd)*": "Ni to 4 Al; N to 1 Al (×2)", "Ni(CH3NC(CH3)NCH2)*": "Ni to 4 Al; C to 1 Al; N to 1 Al (×2)", "H*": "H to 1 Al"}, "along_the_path": {"before": {"eV_against_the_top_on_the_structures_mesh": -0.64, "parting_C2–H4_Å": 1.1, "bonded": "Ni to 4 Al; N to 1 Al (×2)"}, "top": {"eV_against_the_top_on_the_structures_mesh": 0.0, "parting_C2–H4_Å": 1.69, "bonded": "Ni to 4 Al; N to 1 Al (×2)"}, "after": {"eV_against_the_top_on_the_structures_mesh": -0.72, "parting_C2–H4_Å": 3.3, "bonded": "Ni to 4 Al; H to 1 Al; N to 1 Al (×2)"}}, "at_the_top": {"bonds_to_the_slab_Å": {"Ni1–Al(s)": [2.36, 2.42, 2.42, 2.45], "N6–Al(s)": [2.0], "N12–Al(s)": [1.99]}, "own_bonds_Å": {"Ni1–C2": 2.0, "Ni1–H4": 1.52, "Ni1–N6": 2.18, "C2–N6": 1.43, "N6–C7": 1.37, "C7–C8": 1.5, "C7–N12": 1.34, "N12–C13": 1.47}, "bader_charge_e": -2.51, "bader_charges_e": {"Ni1": -1.42, "C2": 0.24, "N6": -1.32, "C7": 0.96, "C8": 0.01, "N12": -1.33, "C13": 0.31}, "work_function_eV": {"clean": 3.87, "with_it": 3.13}, "largest_move_of_a_slab_atom_Å": 0.31, "wavenumbers_cm-1": "732i 50 81 110 136 160 172 173 180 200 222 246 289 350 373 439 478 542 562 608 789 830 960 999 1024 1074 1077 1112 1150 1165 1341 1352 1368 1409 1427 1430 1432 1467 1472 1830 2901 2932 2968 2984 2994 3020 3050 3059", "structure_Å": "Ni1 0.00 0.00 1.52; C2 1.39 0.71 2.77; H3 2.38 0.38 2.43; H4 0.45 -0.70 2.78; H5 1.33 0.76 3.86; N6 0.94 1.88 2.08; C7 0.20 2.83 2.72; C8 -0.36 2.55 4.09; H9 -0.53 1.48 4.23; H10 0.31 2.91 4.89; H11 -1.32 3.06 4.22; N12 0.00 4.01 2.12; C13 -0.69 5.04 2.91; H14 -0.26 5.13 3.92; H15 -1.77 4.86 3.00; H16 -0.56 6.01 2.41; Al(s) -1.63 0.93 -0.02; Al(s) 1.57 -0.96 -0.06; Al(s) 1.03 1.71 0.09; Al(s) -1.03 -1.65 0.17; Al(s) 0.32 4.48 0.22"}}, "run_times": ["a search for a fragment's poses with the learned potential PET-MAD (106 atoms): 1,088 s on 16 vCPUs (Intel Xeon).", "a search for a step's saddles with the learned potential PET-MAD (106 atoms): 1,115 s on 16 vCPUs (AMD EPYC).", "rev-vdW-DF2 search for a saddle and its ends in our DFT code, with the learned potential PET-MAD choosing the steps (106 atoms): 456 s on 16 vCPUs (AMD EPYC).", "rev-vdW-DF2 relaxation of a slab in our DFT code (90 atoms): 31 s on 16 vCPUs (AMD EPYC).", "rev-vdW-DF2 single point on a slab in our DFT code, with a search for lower electronic states, 3 runs (90 to 106 atoms): 22 to 1,138 s each on 16 vCPUs (AMD EPYC, Intel Xeon).", "r²SCAN+rVV10 single point on a slab in our DFT code, with a search for lower electronic states, 2 runs (90 to 106 atoms): 209 to 317 s each on 16 vCPUs (Intel Xeon).", "optB88-vdW single point on a slab in our DFT code, with a search for lower electronic states, 2 runs (90 to 106 atoms): 123 to 143 s each on 16 vCPUs (Intel Xeon).", "RPBE single point on a slab in our DFT code, with a search for lower electronic states, 2 runs (90 to 106 atoms): 133 to 205 s each on 16 vCPUs (Intel Xeon).", "searches for saddles and their ends with a learned potential, and not DFT (106 atoms): 15 s on one shared H100.", "rev-vdW-DF2 force constants of an adsorbate by finite differences in our DFT code, 3 runs (106 atoms): 553 to 1,042 s each on 16 vCPUs (AMD EPYC, Intel Xeon)."]}